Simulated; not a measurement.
{"formula": "Sr3CrN3", "space_group": "P6_3/m", "property": "shifts of the vibrations at Γ with pressure", "method": {"name": "harmonic modes at Γ, from force constants by perturbation theory in r²SCAN, in cells with 2% less and more volume, with the shape and atoms relaxed", "program": "The DFT code, with our own scripts for the modes and their slopes", "known_error": "In our only test on a metal, Sb, the slope was nearly twice the measured one, while in 14 insulators without moments, half of 62 measured slopes, all under 10 cm⁻¹ per GPa, were met within 0.4."}, "notes": ["A Grüneisen parameter is −d ln ν/d ln V, and a slope is that times the frequency over the bulk modulus, both at zero pressure and 0 K.", "In our tests, two codes' Grüneisen parameters differed by up to 0.15 for lines above 170 cm⁻¹, and mostly by up to 0.4 for those from 90 to 150, and none under 90 was compared. For a line near 90 cm⁻¹ that pressure softens fast, they were −5.9 and −4.4.", "In our tests on 20 non-magnetic metals in r²SCAN, 1.5 times the k-points along each axis changed the highest line's Grüneisen parameter by 3% or less in 18, and by 10 and 14% in the other two.", "The k-points can move a metal's low modes far: in our tests a denser mesh raised one by half in one metal, and made a large imaginary one real in another."], "caution": "Some of these results are doubtful; see the notes after them.", "structure": {"cell": {"a": 7.787, "c": 5.211}, "sites": [["Sr", "6h", 0.3569, 0.0832, 0.25], ["Cr", "2c", "1/3", "2/3", 0.25], ["N", "6h", 0.1224, 0.684, 0.25]], "relaxed_in": "r²SCAN", "starting_structure": "a calculated one from the Materials Project"}, "values": {"highest_mode_slope_cm-1_per_GPa": 4.0, "highest_mode_gruneisen_parameter": 0.24, "least_gruneisen_parameter_of_modes_from_50_cm-1": 0.24, "modes": [{"frequency_cm-1": 98, "symmetry": "E2g", "allowed_in": "Raman", "gruneisen_parameter": 0.7, "slope_cm-1_per_GPa": 1.4, "kinetic_energy_and_motion": "Sr 100%"}, {"frequency_cm-1": 99, "symmetry": "Bu", "allowed_in": "neither Raman nor infrared", "gruneisen_parameter": 2.2, "slope_cm-1_per_GPa": 4.4, "kinetic_energy_and_motion": "Sr 100%"}, {"frequency_cm-1": 113, "symmetry": "Ag", "allowed_in": "Raman", "gruneisen_parameter": 1.2, "slope_cm-1_per_GPa": 2.8, "kinetic_energy_and_motion": "Sr 98%"}, {"frequency_cm-1": 115, "symmetry": "E1g", "allowed_in": "Raman", "gruneisen_parameter": 0.3, "slope_cm-1_per_GPa": 0.8, "kinetic_energy_and_motion": "Sr 97%"}, {"frequency_cm-1": 128, "symmetry": "Bg", "allowed_in": "neither Raman nor infrared", "gruneisen_parameter": 0.3, "slope_cm-1_per_GPa": 0.7, "kinetic_energy_and_motion": "Sr 71%, Cr 26%"}, {"frequency_cm-1": 129, "symmetry": "E1u", "allowed_in": "infrared", "gruneisen_parameter": 1.3, "slope_cm-1_per_GPa": 3.5, "kinetic_energy_and_motion": "Sr 95%"}, {"frequency_cm-1": 129, "symmetry": "E2u", "allowed_in": "neither Raman nor infrared", "gruneisen_parameter": 0.8, "slope_cm-1_per_GPa": 2.0, "kinetic_energy_and_motion": "Sr 93%"}, {"frequency_cm-1": 135, "symmetry": "E2g", "allowed_in": "Raman", "gruneisen_parameter": 0.3, "slope_cm-1_per_GPa": 0.7, "kinetic_energy_and_motion": "Sr 77%"}, {"frequency_cm-1": 149, "symmetry": "Ag", "allowed_in": "Raman", "gruneisen_parameter": 1.3, "slope_cm-1_per_GPa": 3.9, "kinetic_energy_and_motion": "Sr 100%"}, {"frequency_cm-1": 166, "symmetry": "Bu", "allowed_in": "neither Raman nor infrared", "gruneisen_parameter": 0.9, "slope_cm-1_per_GPa": 2.9, "kinetic_energy_and_motion": "Sr 100%"}, {"frequency_cm-1": 192, "symmetry": "E1u", "allowed_in": "infrared", "gruneisen_parameter": 1.56, "slope_cm-1_per_GPa": 6.0, "kinetic_energy_and_motion": "Cr 38%, Sr 31%, N 31%; shifts CrN₃ groups"}, {"frequency_cm-1": 192, "symmetry": "Au", "allowed_in": "infrared", "gruneisen_parameter": 1.22, "slope_cm-1_per_GPa": 4.7, "kinetic_energy_and_motion": "Cr 65%, Sr 24%; shifts CrN₃ groups"}, {"frequency_cm-1": 197, "symmetry": "E2g", "allowed_in": "Raman", "gruneisen_parameter": 1.57, "slope_cm-1_per_GPa": 6.2, "kinetic_energy_and_motion": "Cr 44%, N 34%, Sr 23%; shifts CrN₃ groups"}, {"frequency_cm-1": 201, "symmetry": "Bg", "allowed_in": "neither Raman nor infrared", "gruneisen_parameter": 1.36, "slope_cm-1_per_GPa": 5.5, "kinetic_energy_and_motion": "Cr 63%, Sr 29%; shifts CrN₃ groups"}, {"frequency_cm-1": 228, "symmetry": "Bu", "allowed_in": "neither Raman nor infrared", "gruneisen_parameter": 1.11, "slope_cm-1_per_GPa": 5.0, "kinetic_energy_and_motion": "N 99%; turns CrN₃ groups"}, {"frequency_cm-1": 254, "symmetry": "E2u", "allowed_in": "neither Raman nor infrared", "gruneisen_parameter": 1.0, "slope_cm-1_per_GPa": 5.1, "kinetic_energy_and_motion": "N 93%; turns CrN₃ groups"}, {"frequency_cm-1": 259, "symmetry": "Ag", "allowed_in": "Raman", "gruneisen_parameter": 1.05, "slope_cm-1_per_GPa": 5.5, "kinetic_energy_and_motion": "N 98%; turns CrN₃ groups"}, {"frequency_cm-1": 270, "symmetry": "E1g", "allowed_in": "Raman", "gruneisen_parameter": 1.03, "slope_cm-1_per_GPa": 5.6, "kinetic_energy_and_motion": "N 97%; turns CrN₃ groups"}, {"frequency_cm-1": 302, "symmetry": "Au", "allowed_in": "infrared", "gruneisen_parameter": 0.4, "slope_cm-1_per_GPa": 2.4, "kinetic_energy_and_motion": "N 77%, Cr 20%; bends CrN₃ groups"}, {"frequency_cm-1": 319, "symmetry": "Bg", "allowed_in": "neither Raman nor infrared", "gruneisen_parameter": 0.65, "slope_cm-1_per_GPa": 4.2, "kinetic_energy_and_motion": "N 89%; bends CrN₃ groups"}, {"frequency_cm-1": 403, "symmetry": "E1u", "allowed_in": "infrared", "gruneisen_parameter": 0.34, "slope_cm-1_per_GPa": 2.8, "kinetic_energy_and_motion": "N 89%; bends CrN₃ groups"}, {"frequency_cm-1": 406, "symmetry": "E2g", "allowed_in": "Raman", "gruneisen_parameter": 0.41, "slope_cm-1_per_GPa": 3.3, "kinetic_energy_and_motion": "N 91%; bends CrN₃ groups"}, {"frequency_cm-1": 809, "symmetry": "Ag", "allowed_in": "Raman", "gruneisen_parameter": 0.25, "slope_cm-1_per_GPa": 4.1, "kinetic_energy_and_motion": "N 100%; stretches Cr–N symmetrically"}, {"frequency_cm-1": 811, "symmetry": "Bu", "allowed_in": "neither Raman nor infrared", "gruneisen_parameter": 0.24, "slope_cm-1_per_GPa": 3.9, "kinetic_energy_and_motion": "N 100%; stretches Cr–N symmetrically"}, {"frequency_cm-1": 837, "symmetry": "E1u", "allowed_in": "infrared", "gruneisen_parameter": 0.27, "slope_cm-1_per_GPa": 4.5, "kinetic_energy_and_motion": "N 66%, Cr 34%; stretches Cr–N antisymmetrically"}, {"frequency_cm-1": 847, "symmetry": "E2g", "allowed_in": "Raman", "gruneisen_parameter": 0.24, "slope_cm-1_per_GPa": 4.0, "kinetic_energy_and_motion": "N 66%, Cr 34%; stretches Cr–N antisymmetrically"}], "bulk_modulus_GPa": 50, "percent_change_of_axes_for_1_percent_of_volume": {"a": 0.46, "c": 0.09}}, "ground_state": {"method": "r²SCAN", "program": "dft", "energy_above_hull_meV_per_atom": 0, "magnetic_order": "none"}, "notes_on_the_results": {"notes": ["If it's really a metal, free electrons largely hide the infrared lines.", "A separate calculation of its harmonic spectrum, by frozen waves, found no imaginary mode at its own wavevectors.", "The remaining notes are on the crystal's structure and ground state.", "The ground state's bands, in r²SCAN, touch or overlap only slightly, and that functional can close a real gap."]}, "run_times": {"this_property": ["r²SCAN relaxation in a fixed cell, 7 runs (14 atoms, 490 k-points): from 7 s (2 steps) to 20 s (4 steps) on 16 vCPUs (AMD EPYC), summing to 83 s.", "r²SCAN DFPT Γ-point phonons with their ground state, 3 runs (14 atoms, 490 k-points): 21 to 28 min each on 16 vCPUs, summing to 72 min.", "Together these used 20 vCPU-hours."]}}